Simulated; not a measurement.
{"formula": "CrSbO4", "space_group": "I4_1md", "property": "refractive index and optical absorption", "method": {"name": "r²SCAN+U by independent particles, moved to HSE06's gap, without excitons, local fields, phonons or spin–orbit coupling", "program": "dft", "known_error": "We have no test on magnets, and in our tests on 54 other crystals with direct gaps over 1.2 eV, it missed the refractive index measured below the gap by 3% on average."}, "notes": ["In a magnet one shift for all transitions is crude, and those within an ion's own shell, which colour many such crystals, are missing. If p, d or f levels of Sb form a band edge, spin–orbit coupling mixes them, which can brighten a weak or forbidden transition, though not one that parity forbids, and can shrink the spread between polarisations.", "The onsets share the error of HSE06's gap. In our tests on 44 magnetic insulators of 3d metals, HSE06 missed the measured gap, mostly an edge of absorption, by 0.7 eV on average, and was usually too wide.", "The remaining notes are on the crystal's structure and ground state.", "In our tests on oxides, the gap in r²SCAN with a U missed measured ones by 0.5 eV on average, and was about as often too wide as too narrow.", "r²SCAN+U can choose the wrong magnetic order, or give one to a crystal that really has none."], "structure": {"cell": {"a": 6.512, "c": 6.127}, "sites": [["Cr", "4a", 0, 0, 0], ["Sb", "4a", 0, 0, 0.4874], ["O", "8b", 0, 0.1917, 0.7415], ["O", "8b", 0, 0.1955, 0.2452]], "relaxed_in": "r²SCAN+U (U = 1 eV on Cr)", "starting_structure": "a calculated one from the Alexandria database"}, "values": {"refractive_index_at_long_wavelengths": 2.05, "electronic_permittivity": 4.22, "refractive_index_at_589_nm": 2.1, "refractive_index_at_589_nm_by_polarisation": {"across c": 2.05, "along c": 2.2}, "birefringence_at_long_wavelengths": 0.136, "birefringence_at_589_nm": 0.144, "abbe_number": 31, "onset_of_direct_absorption_at_1_per_μm_eV": 4.13, "onset_above_band_gap_eV": 1.37, "onset_of_direct_absorption_at_10_per_μm_eV": 5.28, "direct_absorption_at_589_nm_per_μm": 0, "efficiency_of_an_ideal_solar_cell_0.5_μm_thick_by_direct_absorption_percent": 0.3}, "ground_state": {"method": "r²SCAN+U", "program": "dft", "energy_above_hull_meV_per_atom": 0, "magnetic_order": "antiferromagnetic"}, "notes_on_the_results": {"notes": ["Every transition is moved up by 1.26 eV, which makes the least direct gap 3.38 eV, as in HSE06. The band gap in HSE06 is 2.75 eV, and without phonons nothing is absorbed between the two.", "The transition across r²SCAN+U's least direct gap, at Γ, is forbidden or nearly so: its Kane energy 2|p|²/m is under 0.01 eV. The first transition at that point whose mean Kane energy is 1 eV or more lies 1.94 eV higher.", "Direct absorption that is under 1 per μm, but can still matter in a thick piece, begins at the least direct gap of 3.38 eV.", "Some polarisation reaches 1 per μm at 4.10 eV, and at 4.23 eV all of them do, a spread of 0.13 eV. By axis, it is first reached at 4.10 eV across c and 4.23 eV along c.", "Up to 10 eV, the mean ε₂, smoothed by 0.1 eV, has peaks of 4.4 at 6.4 eV and 6.1 at 7.6 eV.", "Sunlight (AM1.5G) offers 3.5 mA/cm² above the band gap of 2.75 eV, of which a film 500 nm thick on a mirror, with no reflection at its front, absorbs 0.1 by direct transitions. With only the radiative loss of a perfect absorber with that gap, a film's efficiency would be 0.3%. With so indirect a gap a real film also absorbs with a phonon's help, as silicon does, and could be far more efficient."]}, "run_times": {"this_property": ["HSE06 single point (12 atoms, 4×4×4 k-mesh, spin-polarised): 25 s on 16 vCPUs (Intel Xeon).", "r²SCAN+U single point with independent-particle optics (12 atoms, 7×7×7 k-mesh, 95 bands, k·p interpolation between the k-points, spin-polarised): 67 s on 16 vCPUs (Intel Xeon).", "r²SCAN+U single point with independent-particle optics (12 atoms, 7×7×7 k-mesh, 1 k-point for the optics, 27 empty bands, spin-polarised): 48 s on 16 vCPUs (Intel Xeon).", "Together these used 37 vCPU-minutes."]}}